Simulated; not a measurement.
{"formula": "AgTeSe2", "space_group": "Pmn2_1", "property": "plasma frequency and Fermi velocity", "method": {"name": "r²SCAN+rVV10", "program": "The DFT code and BoltzTraP2 26.3.1", "known_error": "In our tests on 28 metals, its plasma frequencies missed the measured ones by 13% in the median and were mostly too high, most of all in the magnets Fe and FeSn, at 1.7 and 2.6 times the measured."}, "notes": ["BoltzTraP2 interpolated the bands from 430 irreducible k-points. The sums over the Fermi surface are at 300 K, without spin–orbit coupling. The plasma frequency is Drude's, unscreened. All electrons are taken to have one mean free path λ, which isn't calculated. Correlations that make electrons heavier are left out."], "caution": "The crystal's structure or ground state is in some doubt; see the notes after the results.", "structure": {"cell": {"a": 3.716, "b": 7.752, "c": 7.413}, "sites": [["Ag", "2a", 0, 0.1887, 0], ["Te", "2a", 0, 0.7198, 0.0224], ["Se", "2a", 0, 0.4537, 0.2064], ["Se", "2a", 0, 0.9381, 0.2768]], "relaxed_in": "r²SCAN+rVV10", "starting_structure": "a calculated one from the Alexandria database"}, "values": {"plasma_frequency_eV": 2.7, "rms_fermi_velocity_1e5_m_per_s": 5.32, "resistivity_times_mean_free_path_1e-16_ohm_m2": 38.8, "lowest_plasma_frequency_eV": 0.97, "highest_plasma_frequency_eV": 4.36, "resistivity_times_mean_free_path_along_best_axis_1e-16_ohm_m2": 15.5, "resistivity_times_mean_free_path_along_worst_axis_1e-16_ohm_m2": 259}, "ground_state": {"method": "r²SCAN+rVV10", "program": "dft", "energy_above_hull_meV_per_atom": 60, "magnetic_order": "none"}, "notes_on_the_results": {"notes": ["The plasma frequency is 4.36 eV along a, 1.39 along c and 0.97 along b, with a root mean square of 2.70. On their own k-mesh, these sums have 0.26 states per eV and atom at the Fermi level.", "The resistivity times λ is 15.5 × 10⁻¹⁶ Ω m² along a, 116 along c and 259 along b, with a harmonic mean of 38.8.", "The remaining notes are on the crystal's structure and ground state.", "Another structure of this formula, one from Alexandria in space group P4/mmm, lies 29 meV per atom below the crystal."]}, "run_times": {"this_property": ["r²SCAN+rVV10 single point with band energies, 5 runs (8 atoms, 216 k-points): from 8 s (bands at 72 k-points) to 32 s (bands at 320 k-points) on 16 vCPUs, summing to 1.8 min.", "BoltzTraP2, band interpolation and Boltzmann transport, 3 runs (8 atoms, 4 bands): from 3 s (72 irreducible k-points) to 4 s (430 irreducible k-points) on 4 vCPUs (AMD EPYC), summing to 10 s.", "Together these used 30 vCPU-minutes."]}}